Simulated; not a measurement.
{"formula": "Pd2SbTe2", "space_group": "C2/m", "property": "electric field gradients and quadrupole couplings", "method": {"name": "r²SCAN", "program": "our DFT code", "known_error": "In our tests on 74 crystals, 83 quadrupole couplings of various elements lay typically 10% from the measured ones, and within 25% four times in five, though small ones can be far off."}, "notes": ["The gradients are for atoms at rest. Vzz is the tensor's principal value of largest size. A coupling is the size of eQVzz/h, for the isotope's tabulated quadrupole moment Q (Stone, IAEA, INDC(NDS)-0833, 2021).", "Spin–orbit coupling is left out, which can move the gradients at and beside Sb and Te. In our tests it moved some heavy elements' by next to nothing, and Bi's in Bi₂Se₃ by over half.", "The gradient at Pd is what is left of large parts that cancel. In our repeats of gradients over 0.3 × 10²¹ V/m² that passed our other checks, our DFT code's and VASP's sizes differed by over a quarter at 3 of 36 sites of Pd and 12 of 55 of Pt."], "caution": "Some of these results are doubtful; see the notes after them.", "values": {"sites": {"Pd": {"Vzz_1e21_V_per_m2": -4.0, "asymmetry": 0.46, "isotope": "105Pd", "quadrupole_coupling_size_MHz": 63.9, "highest_NQR_line_MHz": 18.4}, "Sb": {"Vzz_1e21_V_per_m2": -21.7, "asymmetry": 0.76, "Vzz_axis": "along a", "isotope": "121Sb", "quadrupole_coupling_size_MHz": 284, "highest_NQR_line_MHz": 78.3}, "Te": {"Vzz_1e21_V_per_m2": -18.7, "asymmetry": 0.64}}}, "structure": {"cell": {"a": 7.582, "b": 3.964, "c": 8.239, "beta": 110.7}, "sites": [["Pd", "4i", 0.3751, 0, 0.1725], ["Sb", "2a", 0, 0, 0], ["Te", "4i", 0.2492, 0, 0.6516]], "relaxed_in": "r²SCAN", "starting_structure": "a calculated one from the Alexandria database"}, "ground_state": {"method": "r²SCAN", "program": "our DFT code", "energy_above_hull_meV_per_atom": 111, "magnetic_order": "none"}, "notes_on_the_results": {"notes": ["By Löwdin's projections, Sb's p orbital along the axis of Vzz holds 1.22 electrons, and the two across it 1.02 each on average. These counts move charge from anions to cations, so they compare only between sites with like neighbours, and to about 0.03 electron. In our tests an imbalance of under 0.2 electron followed the gradient poorly.", "At Pd and Te, a coarser mesh of k-points may change the gradient by up to a quarter, or by 0.04 × 10²¹ V/m² where it is small.", "The remaining notes are on the crystal's structure and ground state.", "The crystal lies 111 meV per atom above another structure of this formula, one built by analogy with a form of Ni₂SbTe₂, in space group P6_3/mmc."]}, "run_times": {"this_property": ["Our DFT code, r²SCAN single point with electric field gradients, 2 runs (5 atoms): 18 s (1,536 k-points) and 44 s (3,630 k-points) on 16 vCPUs (Intel Xeon).", "Our DFT code, r²SCAN single point (5 atoms, 882 k-points): 69 s on 4 vCPUs (Intel Xeon).", "Together these used 21 vCPU-minutes."]}}